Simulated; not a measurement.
{"formula": "CsAgMn2Cl6", "space_group": "C2/c", "property": "magnetic ground state among collinear orders", "method": {"name": "r²SCAN+U+rVV10 (U = 1.7 eV on Mn)", "program": "dft", "known_error": "On oxides and halides with a U in our tests, it told rightly whether a magnet has a net moment or is an antiferromagnet in 158 of 184, missed measured ordered moments by 0.3 μB on average, and gave an order to 10 of 11 that really have none. Its competing phases and elements may have used any of our builds. Put on one zero, their energies agreed within 0.13 meV per atom in nine of ten, but about one magnetic run in fifty ended in another state."}, "notes": ["The moments are spins alone, and a site's is that within a sphere whose radius is about 0.4 of its atom's shortest bond.", "A label such as Cl3 counts that element's sites, in the structure's order.", "In our tests on five chlorides and bromides, the gap in r²SCAN with a U was up to 1.5 eV too narrow."], "caution": "Some of these results are doubtful; see the notes after them.", "values": {"magnetic_order": "antiferromagnetic", "kind_of_order_is_decided_in_this_method": true, "net_moment_μB_per_formula_unit": 0.0, "site_moments_μB": {"Mn": [4.41, -4.41], "Cl3": [0.05, -0.05]}, "list_of_orders": [{"order": "the ground state's order (spins opposed in none of the Mn–Mn pairs at 3.69 Å, all at 4.19 Å and all at 6.70 Å)", "energy_meV_per_magnetic_atom": -8.9}, {"order": "spins opposed in all of the Mn–Mn pairs at 3.69 Å, all at 4.19 Å and none at 6.70 Å", "energy_meV_per_magnetic_atom": -8.9}, {"order": "spins opposed in all of the Mn–Mn pairs at 3.69 Å, all at 4.19 Å and all at 6.70 Å", "energy_meV_per_magnetic_atom": -8.9}, {"order": "spins opposed in none of the Mn–Mn pairs at 3.69 Å, all at 4.19 Å and none at 6.70 Å", "energy_meV_per_magnetic_atom": -8.7}, {"order": "parallel spins", "energy_meV_per_magnetic_atom": 0}]}, "structure": {"cell": {"a": 14.946, "b": 11.911, "c": 6.859, "beta": 114.03}, "sites": [["Cs", "4e", 0, 0.1857, 0.25], ["Ag", "4e", 0, 0.5858, 0.25], ["Mn", "8f", 0.2442, 0.101, 0.9208], ["Cl", "8f", 0.1126, 0.4193, 0.1594], ["Cl", "8f", 0.1482, 0.0196, 0.0988], ["Cl", "8f", 0.1566, 0.2748, 0.7554]], "relaxed_in": "r²SCAN+U+rVV10 (U = 1.7 eV on Mn)", "starting_structure": "a calculated one from the Alexandria database"}, "ground_state": {"method": "r²SCAN+U+rVV10", "program": "dft", "energy_above_hull_meV_per_atom": 59}, "notes_on_the_results": {"notes": ["By their coarse meshes of k-points, the list's energies can be several meV off.", "The crystal's relaxation moved far from the starting structure.", "Spins are parallel out to 3.69 Å, and opposed in all of the Mn–Mn pairs at 4.19 Å. The spins form (110) layers 1.8 to 2.8 Å apart, two up and two down.", "This is the lowest state found from 19 collinear starts. The list's distances and energies, per Mn, are from rougher runs with fewer k-points, on the structure relaxed from parallel spins. With the full k-points, and relaxed only where that promised a gain, this state lies 8.9 meV per Mn below parallel spins. Relaxing this order promised next to no gain, so its structure is the one to which the parallel start relaxed. The list leaves out further states, from −5.1 up."]}}